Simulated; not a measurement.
{"formula": "TmPt3", "space_group": "Pm-3m", "property": "relaxed structure and ground state", "method": {"name": "revPBE", "program": "our DFT code", "in_general": "The crystal is relaxed with density functional theory in our DFT code, a plane-wave PAW code, using revPBE, a GGA functional, with spin. DFT starts from a learned potential's guess (PET-MAD or PET-OMat) where that lies near the starting structure, and from the starting structure too where the guess goes far. A few collinear magnetic orders are tried wherever a moment survives, and the relaxation keeps the starting symmetry unless such an order lowers it. All this is at 0 K, for perfectly ordered crystals, without zero-point energy, spin–orbit coupling, a Hubbard U or long-range dispersion forces.", "caveats": ["Holding 4f in the core can leave false steps in formation energy against La and Lu, which keep it in the valence. We haven't measured them in revPBE. A frozen 4f shell overstates the lanthanides' contraction. In our r²SCAN tests against measured cells, insulators' volumes were typically 2% too large with Pr or Nd and 1 to 2% too small with Dy to Tm, against 0.5% too large with Y, La or Lu.", "Our PAW files hold the 4f electrons of Tm in the core, as those of a trivalent ion, so its 4f moments and levels are left out unless a method treats that shell by name."]}, "notes": ["Tm is calculated as trivalent, with its 4f electrons held in the core, so their moment and levels are left out. Its PAW file is pslibrary's, regenerated by Quantum ESPRESSO 7.5's atomic code with an added f projector that was set by agreement with VASP.", "Holding 4f in the core can leave false steps in formation energy against La and Lu, which keep it in the valence. We haven't measured them in revPBE. A frozen 4f shell overstates the lanthanides' contraction. In our r²SCAN tests against measured cells, insulators' volumes were typically 2% too large with Pr or Nd and 1 to 2% too small with Dy to Tm, against 0.5% too large with Y, La or Lu."], "structure": {"cell": {"a": 4.11}, "sites": [["Tm", "1a", 0, 0, 0], ["Pt", "3c", 0, 0.5, 0.5]], "relaxed_in": "revPBE", "starting_structure": "a measured one from the Crystallography Open Database", "before_relaxation": {"space_group": "Pm-3m", "cell": {"a": 4.04}, "sites": [["Tm", "1a", 0, 0, 0], ["Pt", "3c", 0, 0.5, 0.5]]}}, "values": {"volume_Å3_per_atom": 17.36, "density_g_per_cm3": 18.03, "formation_energy_eV_per_atom": -1.047, "band_gap_eV": 0.0, "magnetic_order_without_4f_moments": "none"}, "measured": ["Measured at an unlisted temperature: a = 4.040 Å (Erdmann and Keller, Journal of Solid State Chemistry 7, 40, 1973; COD 1523571). The relaxed volume is 5.3% larger."], "notes_on_the_results": {"notes": ["Relaxed TmPt₃: space group Pm-3m, 4 atoms in the primitive cell, 17.36 Å³ per atom, 18.03 g/cm³", "Neighbours: Tm has 12 Pt at 2.91 Å [cuboctahedron]. Pt has 4 Tm at 2.91 Å and 8 Pt at 2.91 Å [cuboctahedron].", "Formation energy: −1.047 eV per atom, from hcp Tm (space group P6_3/mmc) and fcc Pt (space group Fm-3m).", "Magnetism: no moments. No lower state came from starting with parallel spins. Tm's 4f moment is left out, since its 4f electrons are held in the core.", "Band gap (revPBE): none, so it is a metal. The density of states at the Fermi level, averaged over about 0.1 eV, is 0.81 per eV per atom."]}, "run_times": {"this_calculation": ["Our DFT code, revPBE single point, 4 runs (4 atoms): from 2 s (500 k-points, light settings) to 3 s (500 k-points, spin-polarised, light settings) on 4 vCPUs (AMD EPYC), summing to 10 s.", "Our DFT code, revPBE relaxation, 2 runs (4 atoms): 17 s (9×9×9 k-mesh, 7 steps) and 18 s (3,456 k-points, 4 steps) on 4 vCPUs (AMD EPYC).", "Our DFT code, revPBE single point with band energies (4 atoms, 686 k-points, bands at 118 k-points): 3 s on 4 vCPUs (AMD EPYC).", "Together these used 3.2 vCPU-minutes."]}}